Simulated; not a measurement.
{"formula": "C9H11CdClN6O", "space_group": "P-1", "property": "relaxed structure and formation energy", "method": {"name": "r²SCAN+rVV10", "program": "dft", "known_error": "On molecular and organic crystals with hydrogen in our tests, none with a Hubbard U, it put 14 formation energies 0.1 eV per atom below their measured enthalpies, and made volumes 5% too small, on average. Its competing phases and elements may have used one too. Put on one zero, their energies agreed within 0.13 meV per atom in nine of ten, but about one magnetic run in fifty ended in another state."}, "notes": ["The hull is built from a list of measured and predicted phases of these elements, in the same method. Most of those were relaxed by a learned potential and then loosely by DFT, which in a few left the potential's cell as it was.", "The formation energy leaves out zero-point energy, which matters with so much hydrogen.", "An organic compound can lie far above the hull and still keep, since its bonds change only over high barriers.", "The groups are judged by their atoms' distances, and leave out bonds to metals.", "A label such as C1 counts that element's sites, in the structure's order.", "The formation energy is relative to hcp Cd, graphite, O₂ molecules, N₂ molecules, H₂ molecules and Cl₂ molecules.", "Our list of phases has no other structure of this formula, so none was compared.", "The gap in r²SCAN+rVV10 is typically 20 to 30% too narrow, by our tests."], "structure": {"cell": {"a": 6.915, "b": 9.664, "c": 9.829, "alpha": 78.5, "beta": 85.41, "gamma": 76.49}, "sites": [["Cd", "2i", 0.2348, 0.0188, 0.1459], ["C", "2i", 0.0423, 0.5183, 0.7399], ["C", "2i", 0.1254, 0.3212, 0.9367], ["C", "2i", 0.1263, 0.1441, 0.4455], ["C", "2i", 0.1507, 0.2102, 0.554], ["C", "2i", 0.2926, 0.5198, 0.906], ["C", "2i", 0.3316, 0.2457, 0.5635], ["C", "2i", 0.4002, 0.8948, 0.7434], ["C", "2i", 0.4449, 0.1467, 0.3593], ["C", "2i", 0.4812, 0.2139, 0.4644], ["O", "2i", 0.2088, 0.2606, 0.0474], ["N", "2i", 0.1225, 0.9371, 0.8502], ["N", "2i", 0.1532, 0.4468, 0.8634], ["N", "2i", 0.2133, 0.8793, 0.7442], ["N", "2i", 0.2489, 0.9863, 0.9114], ["N", "2i", 0.2692, 0.1125, 0.3495], ["N", "2i", 0.425, 0.9604, 0.8463], ["H", "2i", -0.0137, 0.1177, 0.4317], ["H", "2i", 0.0192, 0.2754, 0.8921], ["H", "2i", 0.0465, 0.3768, 0.2435], ["H", "2i", 0.0562, 0.5478, 0.2803], ["H", "2i", 0.0286, 0.231, 0.6291], ["H", "2i", 0.1446, 0.5356, 0.6506], ["H", "2i", 0.2184, 0.6307, 0.914], ["H", "2i", 0.3497, 0.4603, 1.0057], ["H", "2i", 0.3608, 0.2941, 0.648], ["H", "2i", 0.3746, 0.762, 0.5303], ["H", "2i", 0.4158, 0.5219, 0.8291], ["Cl", "2i", 0.2952, 0.7502, 0.2266]], "relaxed_in": "r²SCAN+rVV10", "before_relaxation": {"source": "a measured one from the Crystallography Open Database", "space_group": "P-1", "cell": {"a": 6.92, "b": 9.733, "c": 10.364, "alpha": 79.49, "beta": 86.49, "gamma": 75.52}, "sites": [["Cd", "2i", 0.2319, 0.025, 0.1374], ["C", "2i", 0.0446, 0.5071, 0.743], ["C", "2i", 0.1132, 0.3216, 0.9371], ["C", "2i", 0.1349, 0.1377, 0.4264], ["C", "2i", 0.1644, 0.1956, 0.5339], ["C", "2i", 0.3027, 0.5023, 0.9035], ["C", "2i", 0.343, 0.2281, 0.5462], ["C", "2i", 0.3995, 0.8932, 0.7573], ["C", "2i", 0.4494, 0.1435, 0.3445], ["C", "2i", 0.4895, 0.2023, 0.4492], ["O", "2i", 0.1931, 0.2636, 0.0432], ["N", "2i", 0.1271, 0.9281, 0.8641], ["N", "2i", 0.1511, 0.4382, 0.8641], ["N", "2i", 0.2142, 0.8763, 0.7583], ["N", "2i", 0.2569, 0.9734, 0.9237], ["N", "2i", 0.2735, 0.112, 0.3321], ["N", "2i", 0.43, 0.9523, 0.8577], ["H", "2i", 0.0132, 0.1157, 0.4192], ["H", "2i", 0.0208, 0.2806, 0.9068], ["H", "2i", 0.0273, 0.3966, 0.2492], ["H", "2i", 0.0475, 0.547, 0.2726], ["H", "2i", 0.064, 0.2123, 0.5971], ["H", "2i", 0.1385, 0.5103, 0.6711], ["H", "2i", 0.2485, 0.6037, 0.9003], ["H", "2i", 0.3435, 0.458, 0.9914], ["H", "2i", 0.3662, 0.2666, 0.6179], ["H", "2i", 0.3881, 0.776, 0.5454], ["H", "2i", 0.4159, 0.4872, 0.8449], ["Cl", "2i", 0.2796, 0.7656, 0.2436]]}}, "values": {"formation_energy_eV_per_atom": -0.159, "energy_above_hull_meV_per_atom": 215, "cohesive_energy_eV_per_atom": 4.62, "band_gap_eV": 3.58, "gap_is_direct": false, "least_direct_gap_eV": 3.59, "density_g_per_cm3": 1.95, "volume_Å3_per_atom": 10.78, "magnetic_order": "none", "covalent_groups_of_non_metals_per_formula_unit": {"C3H7NO": 1, "C6H4N5": 1}, "dimensions_of_bonding": 1, "is_polar": false, "nearest_neighbours_Å": {"C–H": 1.08, "C–O": 1.24, "N–N": 1.32, "C–N": 1.33, "Cd–O": 2.31, "Cd–Cl": 2.5}, "neighbours": {"Cd": "1 O at 2.31 Å, 4 N at 2.38 to 2.42 Å and 1 Cl at 2.50 Å [CdON₄Cl octahedron, angles 71 to 105°]", "C1 and C5": "3 H at 1.09 Å and 1 N at 1.45 Å", "C2": "1 H at 1.10 Å, 1 O at 1.24 Å and 1 N at 1.33 Å (O–C–N 124°)", "C3": "1 H at 1.08 Å, 1 N at 1.34 Å and 1 C at 1.39 Å (N–C–C 123°)", "C4, C6 and C9": "1 H at 1.08 Å and 2 C at 1.39 Å (C–C–C 119°)", "C7": "2 N at 1.33 and 1.34 Å and 1 C at 1.45 Å", "C8": "1 N at 1.35 Å and 2 C at 1.39 and 1.45 Å", "O": "1 C at 1.24 Å and 1 Cd at 2.31 Å (C–O–Cd 124°)", "N1 and N4": "2 N at 1.32 to 1.33 Å (109 to 110° apart) and 1 Cd at 2.38 to 2.41 Å", "N2": "3 C (1 at 1.33 and 2 at 1.45 Å)", "N3": "1 N at 1.33 Å and 1 C at 1.33 Å (N–N–C 105°)", "N5": "2 C at 1.34 and 1.35 Å (118° apart) and 1 Cd at 2.40 Å", "N6": "1 N at 1.32 Å, 1 C at 1.34 Å (N–N–C 105°) and 1 Cd at 2.42 Å", "H1, H2, H3, H4, H5, H6, H7, H8, H9, H10 and H11": "1 C at 1.08 to 1.10 Å", "Cl": "1 Cd at 2.50 Å"}, "lowest_mixture_of_other_formulas": [{"formula": "C3H6N6", "space_group": "P2_1/c", "share_of_atoms": 0.302, "formation_energy_eV_per_atom": -0.23}, {"formula": "C", "share_of_atoms": 0.241}, {"formula": "Cd(NH3)2Cl2", "space_group": "C2/m", "share_of_atoms": 0.19, "formation_energy_eV_per_atom": -0.738, "structure_is_from": "the Materials Project"}, {"formula": "NH3", "space_group": "P2_13", "share_of_atoms": 0.138, "formation_energy_eV_per_atom": -0.365, "structure_is_from": "the Materials Project"}, {"formula": "NH4CH2O2N", "space_group": "Ibam", "share_of_atoms": 0.095, "formation_energy_eV_per_atom": -0.731, "structure_is_from": "the Materials Project"}, {"formula": "CdO", "space_group": "Fm-3m", "share_of_atoms": 0.035, "formation_energy_eV_per_atom": -1.313, "structure_is_from": "the Materials Project"}], "energy_above_that_mixture_meV_per_atom": 215}, "measured": ["Measured at 98 K: a = 6.920 Å, b = 9.733 Å, c = 10.364 Å, α = 79.49°, β = 86.49° and γ = 75.52° (Inorganica Chimica Acta, 2012; COD 1512645). The relaxed volume is 5.9% smaller. In the measured cell, the relaxed fractional coordinates put every atom but H within 0.28 Å of its measured place, and every H within 0.45 Å. A measured place of H is often rough, above all where it was found with X-rays, which hardly see H and put it too near the atom that it is bonded to."], "notes_on_the_results": {"notes": ["DFT reaches this structure both by itself and after a learned potential has taken the relaxation's first steps. No distortion of lower symmetry was looked for, except any that an order of spins or orbitals brings, so the crystal may be unstable against one.", "Its volume ends 6% smaller than in the measured structure from which it began. The calculation leaves out thermal and zero-point expansion.", "The strongest bonds, judged by their lengths, form chains, and the shortest contact between those is H–H at 2.37 Å. Between atoms other than H it is C–N at 3.32 Å.", "No moments survive from a start with parallel spins.", "The band gap is indirect, from Γ to a point near k = (0.47, −0.17, 0.25). The least direct gap lies at Γ. Here k is in the reciprocal axes of the conventional cell."]}, "run_times": {"relaxation_and_ground_state": ["The learned potential PET-MAD, first guess at the structure, which DFT may not use (58 atoms): 64 s on 4 vCPUs (AMD EPYC).", "r²SCAN+rVV10 single point, 2 runs (58 atoms, 18 k-points, spin-polarised): 21 s each on 16 vCPUs (AMD EPYC).", "r²SCAN+rVV10 relaxation, 5 runs (58 atoms): from 15 s (18 k-points, 2 steps) to 68 s (18 k-points, 19 steps) on 16 vCPUs (AMD EPYC), summing to 2.8 min.", "r²SCAN+rVV10 single point with band energies, 2 runs (58 atoms, 18 k-points): 16 s (bands at 22 k-points) and 32 s (bands at 95 k-points) on 16 vCPUs (AMD EPYC).", "Together these used 73 vCPU-minutes."]}}